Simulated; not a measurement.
{"what": "Modifying a surface, as before an etch: added HCl, on bare rutile SnO₂(110)", "coverage": "1 HCl molecule in the cell, which is 0.8 per nm², or 1/6 for each (1×1) cell of the unreconstructed face", "series": "The coverage changes, through 1, 2, 3, 4, 6 and 9 in the cell.", "method": "Plane-wave PAW DFT in our DFT code, with a smooth cutoff centred on 570 eV, a Γ-centred 2×2 mesh, a dipole correction, and Gaussian smearing of 0.02 eV, extrapolated to zero. Slabs and gases were relaxed in r²SCAN+rVV10. RPBE, rev-vdW-DF2 and HSE06 are single points on the r²SCAN+rVV10 structures and lattice, and of those only rev-vdW-DF2 has dispersion. The cell keeps the untreated lattice, so a modified layer can be strained. Energies have no zero-point, thermal or spin–orbit terms, and none is a barrier. Each slab's energy had a search for lower electronic states, spin-polarised ones included (a lighter one in HSE06). Each gas is the lowest of a few shapes, in each functional's own lowest spin, which needn't be the measured ground state.", "starting_surface": "Sn₄₈O₉₆, over 128.8 Å². The slab was cut from the bulk crystal, with 4 trilayers, of which the lowest 2 are held. Its back is bare and relaxed. Binding on this face changes with the number of layers. On the bare slab, split water is bound about 0.1 eV (6%) more weakly than with five or six.", "search": "Basin hopping with short anneals, on the learned potentials PET-MAD-XS and PET-MAD-S (1.6), which have no spin, tried 4,153 structures, with the added atoms on the surface, in its bonds and beneath it. The lowest structures with other added elements were also tried here, first on a learned potential. The surface's own atoms could move, but none was added or lost. A structure didn't count if a molecule had come off (but for a hydride that hydrogen bonds hold), if two like added atoms had bonded, if one lay among the held atoms, or if it stood over 6 Å above the starting top. DFT calculated 3 of them and relaxed 3, with PET-MAD-S choosing the optimiser's steps. The lowest in this cell needn't be the real surface's form, nor one that it can reach.", "known_errors": "This surface's values haven't been checked against measurements. On elemental metals, r²SCAN+rVV10 overbound 14 measured adatoms by a mean 12% of their bonds (0.41 eV), and RPBE erred by 5%. Against nine measured enthalpies of reactions among main-group gases, the bare electronic energies were off by a mean 2% (0.16 eV) in r²SCAN+rVV10, 8% in RPBE, 5% in rev-vdW-DF2 and 2% in HSE06. Against four of tungsten's fluorides, which also lack spin–orbit coupling, r²SCAN+rVV10 overbound by a mean 7% (0.9 eV). Removal energies haven't been checked against measurements, and aren't etch rates. They can jump by several eV between coverages, with how well the hole heals. Of about 1,600 whose remaining atoms another calculation also reached, a fifth were over 10% lower with the rest in its lowest known form. RPBE's removal energies can be far below the others'. In one test each on Si, TiN and HfO₂, relaxing the slabs in RPBE at its own volume raised them by 1, 5 and 19% (up to 0.65 eV), which closed under a fifth of that difference. A second search, twice as hard and from another seed, ended over 0.05 eV a cell above or below the first in 3 of 78 plain overlayers, and in 33 of 76 rebuilt layers. Those 33 differed by a median 3% of the mean reaction energy (0.04 eV), and four by over 10%. On the same structures and one k-point, VASP differed from our DFT code by a mean 0.7% in both 173 reaction energies (0.01 eV) and 100 removal energies (0.03 eV).", "lowest_structure_in_r²SCAN+rVV10": "The added atoms lie on the surface, and break none of its back bonds. Still whole: 0 of the 1 HCl.", "reaction_energies_eV (negative is downhill)": [{"reaction": "HCl(g) → HCl(surface, split or whole)", "mean_from_the_starting_surface": {"r²SCAN+rVV10": -2.47, "RPBE": -1.54, "rev-vdW-DF2": -2.12, "HSE06": -2.16}, "methods_on_its_sign": "they agree"}], "the_modified_layer": {"about": "All in r²SCAN+rVV10, as means over each group. For the surface's own atoms, two numbers are the values before and after the modification. Bonds are judged by distance. A back bond joins two of the starting surface's atoms, other than H and terminal groups, and counts as broken once it's 25% longer or another atom has gone into it. ICOHP (more negative for a stronger covalent bond, and not a bond energy) and the bond order ICOBI come from our DFT code's own, still provisional projection, and compare only between bonds of the same elements. Bader's charges are left out where their basins are in doubt. Löwdin's depend on the projection, and show only trends.", "added_atoms": [{"atoms": "1 Cl, bonded to 1 Sn", "height_over_those_Å": 2.38, "Bader_charge_e": -0.61, "Löwdin_charge_e": -0.35, "Cl–Sn": {"length_Å": 2.393, "ICOHP_eV": -5.08, "ICOBI": 0.67}}, {"atoms": "1 H, bonded to 1 O", "height_over_those_Å": 0.64, "Bader_charge_e": 0.62, "Löwdin_charge_e": 0.41, "H–O": {"length_Å": 0.976, "ICOHP_eV": -9.07, "ICOBI": 0.75}}], "lowest_and_highest_added_atom_over_the_starting_top_Å": [0.64, 1.01], "mean_distance_to_the_nearest_like_added_atom_Å": {"H": 11.71, "Cl": 11.71}, "the_surface's_atoms": [{"atoms": "1 O, bonded to 1 H of the added atoms", "rise_Å": 0.0, "Bader_charge_e": [-1.22, -1.26], "change_of_Löwdin_charge_e": 0.09, "back_bonds_an_atom": {"before": 2.0, "kept": 2.0}, "kept_back_bonds": {"to": "Sn", "length_Å": [1.978, 2.112], "ICOHP_eV": [-6.07, -4.13], "ICOBI": [0.688, 0.442]}}, {"atoms": "1 Sn, bonded to 1 Cl of the added atoms", "rise_Å": 0.2, "Bader_charge_e": [2.53, 2.52], "change_of_Löwdin_charge_e": -0.13, "back_bonds_an_atom": {"before": 5.0, "kept": 5.0}, "kept_back_bonds": {"to": "O", "length_Å": [2.035, 2.086], "ICOHP_eV": [-5.0, -4.38], "ICOBI": [0.572, 0.47]}}], "broken_back_bonds_in_the_cell": 0}, "levels_eV": {"about": "The edges are the highest filled and lowest empty levels on the mesh, from the vacuum over the top face. The whole slab's are often states of its untreated back, so the upper half's take only levels with a third or more of their weight above about the starting slab's middle, and can jump by 1 eV or more as a level crosses that share. They are a thin slab's, which may be surface states, and aren't the bulk's ionisation energy or electron affinity.", "edges": {"r²SCAN+rVV10": {"before": {"whole_slab": [-7.85, -6.41], "upper_half": [-7.85, -6.41]}, "after": {"whole_slab": [-7.85, -6.38], "upper_half": [-7.85, -6.38]}}, "HSE06": {"before": {"whole_slab": [-8.66, -6.23], "upper_half": [-8.66, -6.23]}, "after": {"whole_slab": [-8.65, -6.19], "upper_half": [-8.65, -6.19]}}}, "rise_of_the_vacuum_level_over_the_held_atoms'_potential": {"r²SCAN+rVV10": -0.01, "RPBE": 0.03, "rev-vdW-DF2": 0.0, "HSE06": -0.01}}, "other_structures": {"others_that_r²SCAN+rVV10_relaxed_to_within_0.01_to_0.2_eV_a_cell": 0, "some_with_other_sites_or_bonds (which needn't be the next lowest)": [{"r²SCAN+rVV10_energy_above_this_one_eV_a_cell": 1.46, "added_atoms": "1 Cl bonded to 1 Sn; 1 H bonded to 1 O. Broken bonds of the surface's own: 1."}]}, "structure": {"about": "Relaxed in r²SCAN+rVV10, in Cartesian Å, and without its 102 deepest atoms.", "cell": [[11.709, 0.0, 0.0], [4.018, 10.997, 0.0], [0.0, 0.0, 32.0]], "added": ["Cl 9.94 2.54 15.90", "H 11.26 0.63 15.53"], "others": ["O 5.24 3.68 14.90", "O 10.47 7.34 14.90", "O 11.69 0.03 14.89", "O 7.87 5.48 14.87", "O 2.60 1.83 14.86", "O 13.12 9.18 14.86", "Sn 3.95 2.76 13.73", "Sn 11.78 8.23 13.73", "Sn 9.18 6.40 13.71", "Sn 6.56 4.56 13.71", "O 13.01 6.52 13.62", "O 3.92 8.38 13.62", "O 6.51 10.19 13.62", "O 5.13 1.01 13.62", "O 5.33 6.31 13.61", "O 7.96 8.15 13.61", "Sn 1.36 0.96 13.60", "Sn 14.35 10.04 13.59", "O 2.73 4.48 13.59", "O 10.58 9.97 13.59", "O 10.42 4.72 13.52", "O 7.72 2.83 13.52", "Sn 9.79 2.75 13.52", "O 11.88 2.63 13.43", "O 9.18 0.74 13.43", "Sn 3.32 6.42 13.31", "Sn 8.55 10.08 13.31", "Sn 5.95 8.23 13.31", "Sn 12.42 4.58 13.30", "Sn 7.16 0.90 13.30", "O 4.06 10.94 12.31", "O 5.23 3.68 12.27", "O 10.48 7.35 12.27", "O 7.84 5.53 12.27", "O 2.70 1.81 12.23", "O 13.09 9.08 12.23", "O 9.78 2.76 11.42", "O 5.94 8.25 11.33", "O 3.31 6.42 11.33", "O 8.56 10.09 11.33", "O 12.43 4.60 11.32", "O 7.13 0.90 11.32"]}, "run_times": ["r²SCAN+rVV10 relaxation of the starting surface in our DFT code, with other functionals' single points (144 atoms): 1,096 s on 16 vCPUs (AMD EPYC).", "r²SCAN+rVV10 relaxations of a gas in our DFT code, with other functionals' single points (2 atoms): 291 s on 8 vCPUs (AMD EPYC).", "relaxations with the treatment undone, on the learned potential PET-MAD-S (1.6): 37 s on 16 vCPUs (AMD EPYC).", "HSE06 single points in our DFT code, from r²SCAN+rVV10's states, 2 runs (144 to 146 atoms): 2,772 to 3,677 s each on 32 vCPUs (AMD EPYC 9755, Intel Xeon).", "basin hopping on the learned potentials PET-MAD-XS and PET-MAD-S (1.6), 2 runs (146 atoms): 1,819 to 1,931 s each on 16 vCPUs (AMD EPYC).", "r²SCAN+rVV10 relaxations of a coverage's candidates in our DFT code, with other functionals' single points (146 atoms): 3,272 s on 16 vCPUs (Intel Xeon).", "relaxations with a learned potential, and not DFT (146 atoms): 1 s on one shared H100.", "a look for atoms to remove, on the learned potential PET-MAD-S (1.6): 1 s on 16 vCPUs (AMD EPYC)."]}